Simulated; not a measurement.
{"formula": "MgHf2Ni2", "space_group": "P4/mbm", "property": "relaxed structure and formation energy", "method": {"name": "r²SCAN", "program": "dft", "known_error": "On alloys and other crystals with few anions or none in our tests, it missed measured formation enthalpies by 0.05 eV per atom and volumes by 1.5% on average. Its competing phases and elements may have used any of our builds. Put on one zero, their energies agreed within 0.13 meV per atom in nine of ten, but about one magnetic run in fifty ended in another state."}, "notes": ["A learned potential took the relaxation's first steps, and DFT finished it. No distortion of lower symmetry was looked for, except any that an order of spins or orbitals brings, so the crystal may be unstable against one.", "The values with spin–orbit coupling rest on a further run, with no atom moved. All the others leave it out.", "The hull is built from a list of measured and predicted phases of these elements, in the same method. Most of those were relaxed by a learned potential and then loosely by DFT, which in a few left the potential's cell as it was.", "In our tests the cohesive energies of 22 transition metals missed by 0.4 eV per atom on average, and a compound carries its elements' errors in proportion.", "The states at the Fermi level are averaged over about 0.1 eV.", "Our list of phases has no other structure of this formula, so none was compared."], "values": {"formation_energy_eV_per_atom": -0.373, "energy_above_hull_meV_per_atom": 27, "cohesive_energy_eV_per_atom": 5.12, "band_gap_eV": 0.0, "states_at_fermi_level_per_eV_per_atom": 0.64, "unenhanced_sommerfeld_coefficient_mJ_per_K2_per_mol_of_atoms": 1.51, "density_g_per_cm3": 9.94, "volume_Å3_per_atom": 16.67, "magnetic_order": "none", "formation_energy_with_spin_orbit_eV_per_atom": -0.378, "band_gap_with_spin_orbit_eV": 0.0, "states_at_fermi_level_with_spin_orbit_per_eV_per_atom": 0.65, "dimensions_of_bonding": 3, "is_polar": false, "nearest_neighbours_Å": {"Ni–Ni": 2.6, "Hf–Ni": 2.65, "Mg–Ni": 2.86}, "neighbours": {"Mg": "4 Ni at 2.86 Å, 8 Hf at 3.14 Å and 2 Mg at 3.17 Å", "Hf": "6 Ni (4 at 2.65 and 2 at 2.67 Å), 4 Mg at 3.14 Å and 3 Hf (2 at 3.17 and 1 at 3.36 Å)", "Ni": "1 Ni at 2.60 Å, 6 Hf (4 at 2.65 and 2 at 2.67 Å) and 2 Mg at 2.86 Å"}, "lowest_mixture_of_other_formulas": [{"formula": "HfNi", "space_group": "Cmcm", "share_of_atoms": 0.8, "formation_energy_eV_per_atom": -0.5, "structure_is_from": "the Materials Project"}, {"formula": "Mg", "share_of_atoms": 0.2}], "energy_above_that_mixture_meV_per_atom": 27}, "structure": {"cell": {"a": 7.246, "c": 3.174}, "sites": [["Mg", "2a", 0, 0, 0], ["Hf", "4h", 0.164, 0.664, 0.5], ["Ni", "4g", 0.373, 0.873, 0]], "relaxed_in": "r²SCAN", "before_relaxation": {"source": "a calculated one from the Alexandria database", "space_group": "P4/mbm", "cell": {"a": 7.273, "c": 3.205}, "sites": [["Mg", "2a", 0, 0, 0], ["Hf", "4h", 0.1647, 0.6647, 0.5], ["Ni", "4g", 0.3733, 0.8733, 0]]}}, "notes_on_the_results": {"notes": ["The formation energy is relative to hcp Mg, hcp Hf and ferromagnetic fcc Ni.", "The relaxed crystal is itself among the listed phases, one from Alexandria.", "No lower state came from starting with parallel or opposed spins."]}, "run_times": {"relaxation_and_ground_state": ["The learned potential PET-OMat, first guess at the structure, which DFT may not use (10 atoms): 9 s on 4 vCPUs (AMD EPYC).", "r²SCAN single point, 10 runs: from 13 s (10 atoms, 192 k-points, light settings) to 76 s (20 atoms, 96 k-points, spin-polarised, light settings) on 4 vCPUs (Intel Xeon), summing to 6.7 min.", "r²SCAN single point (20 atoms, 96 k-points, spin-polarised, light settings): 33 s on 16 vCPUs (Intel Xeon).", "r²SCAN relaxation (10 atoms, 216 k-points, 4 steps): 29 s on 4 vCPUs (Intel Xeon).", "r²SCAN single point with band energies (10 atoms, 256 k-points, bands at 158 k-points): 15 s on 16 vCPUs (Intel Xeon).", "r²SCAN single point with density of states (10 atoms, 108 k-points, 864-point k-mesh for the density of states): 34 s on 4 vCPUs (Intel Xeon).", "r²SCAN+SOC single point with density of states (10 atoms, 108 k-points, 864-point k-mesh for the density of states): 44 s on 16 vCPUs (Intel Xeon).", "Together these used 56 vCPU-minutes."]}}